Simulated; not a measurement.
{"formula": "Ti4MnCo", "space_group": "P4/mmm", "property": "electric field gradients and quadrupole couplings", "method": {"name": "r²SCAN", "program": "dft", "known_error": "In our tests on 74 crystals, none a known magnet or with a U, 83 quadrupole couplings lay typically 10% from the measured ones, but small ones can be far off, and in four salts with nearly degenerate d orbitals Fe's Mössbauer splittings were mostly 1.6 to 3 times too large."}, "notes": ["The gradients are for atoms at rest. Vzz is the tensor's principal value of largest size. A coupling is the size of eQVzz/h, for the isotope's tabulated quadrupole moment Q (Stone, IAEA, INDC(NDS)-0833, 2021). A site's number counts its element's sites in the structure's order.", "The gradients are those of the magnetic state, whose order, uneven filling of the orbitals or slight distortion can give a site a gradient or an asymmetry that the structure's symmetry forbids. Where it makes a site's atoms differ, the largest is given. An NQR line leaves out the hyperfine field of that order, which would split it.", "The remaining notes are on the crystal's structure and ground state.", "r²SCAN puts the magnetic metals Cr, Fe and Co too low in energy beside many of their compounds, so one that has been made can seem unstable, most of all where that element is among its competing phases.", "r²SCAN can give a metal moments that are too large, or that the real one lacks, and can choose the wrong order."], "caution": "Some of these results are doubtful; see the notes after them.", "structure": {"cell": {"a": 2.952, "c": 10.587}, "sites": [["Ti", "2g", 0, 0, 0.357], ["Ti", "2h", 0.5, 0.5, 0.1744], ["Mn", "1a", 0, 0, 0], ["Co", "1d", 0.5, 0.5, 0.5]], "relaxed_in": "r²SCAN", "starting_structure": "a calculated one from the Alexandria database"}, "values": {"sites": {"Ti1": {"Vzz_1e21_V_per_m2": 0.62, "asymmetry": 0.0, "isotope": "49Ti", "quadrupole_coupling_size_MHz": 3.68, "highest_NQR_line_MHz": 0.789}, "Ti2": {"Vzz_1e21_V_per_m2": 0.14, "asymmetry": 0.0, "isotope": "49Ti", "quadrupole_coupling_size_MHz": 0.821, "highest_NQR_line_MHz": 0.176}, "Mn": {"Vzz_1e21_V_per_m2": -0.39, "asymmetry": 0.0, "isotope": "55Mn", "quadrupole_coupling_size_MHz": 3.11, "highest_NQR_line_MHz": 0.932}, "Co": {"Vzz_1e21_V_per_m2": -1.01, "asymmetry": 0.0, "Vzz_axis": "along c", "isotope": "59Co", "quadrupole_coupling_size_MHz": 10.3, "highest_NQR_line_MHz": 2.21}}}, "ground_state": {"method": "r²SCAN", "program": "dft", "energy_above_hull_meV_per_atom": 62, "magnetic_order": "ferromagnetic", "kind_of_order_is_decided_in_this_method": false}, "notes_on_the_results": {"notes": ["By Löwdin's projections, Co's d orbitals hold 7.85 electrons, and dxy + dx²−y² − (dxz + dyz)/2 − dz² is 0.00, with z along the axis of Vzz. These counts move charge from anions to cations, so they compare only between sites with like neighbours, and to about 0.03 electron. A positive imbalance makes Vzz more positive, but uneven p orbitals, which aren't counted, often outweigh it.", "At Ti1, Ti2 and Mn, a coarser mesh of k-points may change the gradient by up to a quarter, or by 0.04 × 10²¹ V/m² where it is small.", "The remaining notes are on the crystal's structure and ground state.", "The magnetic order is undecided, since the lowest states are too close to rank with confidence."]}, "run_times": {"this_property": ["r²SCAN single point with electric field gradients, 2 runs (6 atoms, spin-polarised): 27 s (1,936 k-points) and 52 s (4,232 k-points) on 16 vCPUs (AMD EPYC).", "r²SCAN single point (6 atoms, 972 k-points, spin-polarised): 71 s on 4 vCPUs (AMD EPYC).", "Together these used 26 vCPU-minutes."]}}